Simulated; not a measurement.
{"formula": "Fr3GaO3", "space_group": "C2/m", "property": "spin–orbit splittings at the band edges", "method": {"name": "r²SCAN with spin–orbit coupling", "program": "dft", "known_error": "In our tests on 11 semiconductors with no atom heavier than tellurium, r²SCAN's split-off energies were typically 5% under the measured ones (in Carrier and Wei, arXiv:cond-mat/0403409), while its gaps are usually too narrow, and its spin splittings have had only one test against measurement (Sakano et al., arXiv:1205.3005)."}, "notes": ["The bands, and so the gap, were made self-consistent with spin–orbit coupling, with no atom moved.", "The crystal has an inversion, which with time reversal keeps every level twofold, so no band's spins are split.", "Coordinates of k are in the reciprocal axes of the conventional cell.", "The remaining notes are on the crystal's structure and ground state.", "Nearly all the compounds of Fr from which the hull is built are copies of like elements' compounds, so a missing competing phase is likelier than usual.", "The gap in r²SCAN+rVV10 is typically 20 to 30% too narrow, by our tests."], "structure": {"cell": {"a": 7.779, "b": 12.374, "c": 7.446, "beta": 106.86}, "sites": [["Fr", "4g", 0, 0.2063, 0], ["Fr", "4h", 0, 0.2565, 0.5], ["Fr", "4i", 0.3744, 0, 0.1681], ["Ga", "4i", 0.152, 0, 0.6542], ["O", "4i", 0.1038, 0, 0.3844], ["O", "8j", 0.2341, 0.3771, 0.2287]], "relaxed_in": "r²SCAN+rVV10", "starting_structure": "a guess, made by putting other elements into another crystal's structure, with its cell estimated from like compounds, by learned potentials and a fit to DFT's volumes"}, "values": {"r²SCAN_gap_without_the_coupling_eV": 2.8, "r²SCAN_gap_with_the_coupling_eV": 2.79, "valence_top_at": "near k = (0.77, 0.02, −0.33)", "conduction_bottom_at": "Γ", "valence_spin_splitting_meV": 0, "valence_spin_splitting_coefficient_α_eV_Å": 0, "conduction_spin_splitting_meV": 0, "conduction_spin_splitting_coefficient_α_eV_Å": 0}, "ground_state": {"method": "r²SCAN+rVV10", "program": "dft", "energy_above_hull_meV_per_atom": 0, "magnetic_order": "none"}, "notes_on_the_results": {"notes": ["Without the coupling, neither edge is a threefold level that lies clear of the other bands, so no split-off energy is given."]}, "run_times": {"this_property": ["r²SCAN single point (14 atoms, 30 k-points): 26 s on 4 vCPUs (Intel Xeon).", "r²SCAN single point (14 atoms, 5×5×5 k-mesh): 17 s on 16 vCPUs (Intel Xeon).", "r²SCAN single point with band energies (14 atoms, 30 k-points, bands at 76 k-points): 21 s on 16 vCPUs (Intel Xeon).", "r²SCAN single point with band energies (14 atoms, 30 k-points, bands at 15 k-points): 31 s on 4 vCPUs (Intel Xeon).", "r²SCAN+SOC single point with band energies (14 atoms, 30 k-points, with a search for the band edges over many further k-points): 9.9 min on 16 vCPUs (Intel Xeon).", "Together these used 2.9 vCPU-hours."]}}